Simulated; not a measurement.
{"formula": "LaY9Si8", "space_group": "P2_1", "property": "relaxed structure and formation energy", "method": {"name": "r²SCAN", "program": "dft", "known_error": "On alloys and other crystals with few anions or none in our tests, it missed measured formation enthalpies by 0.05 eV per atom and volumes by 1.5% on average. Its competing phases and elements may have used any of our builds. Put on one zero, their energies agreed within 0.13 meV per atom in nine of ten, but about one magnetic run in fifty ended in another state."}, "notes": ["A learned potential took the relaxation's first steps, and DFT finished it. No distortion of lower symmetry was looked for, except any that an order of spins or orbitals brings, so the crystal may be unstable against one.", "The hull is built from a list of measured and predicted phases of these elements, in the same method. Most of those were relaxed by a learned potential and then loosely by DFT, which in a few left the potential's cell as it was.", "In our tests the cohesive energies of 22 transition metals missed by 0.4 eV per atom on average, and a compound carries its elements' errors in proportion.", "The states at the Fermi level are averaged over about 0.1 eV.", "A label such as Y1 counts that element's sites, in the structure's order.", "The formation energy is relative to double hcp La, hcp Y (ferromagnetic in r²SCAN, unlike the real metal; the moments lower that metal by about 40 meV per Y atom) and diamond Si.", "Our list of phases has no other structure of this formula, so none was compared.", "The relaxed crystal is itself among the listed phases, one from the Materials Project."], "caution": "Some of these results are doubtful; see the notes after them.", "structure": {"cell": {"a": 7.743, "b": 7.511, "c": 14.729, "beta": 90.43}, "sites": [["La", "2a", 0.0713, 0.0076, 0.1565], ["Y", "2a", 0.0666, 0.0136, 0.8498], ["Y", "2a", 0.0698, 0.2944, 0.3726], ["Y", "2a", 0.0748, 0.2908, 0.6255], ["Y", "2a", 0.2393, 0.3367, 0.9997], ["Y", "2a", 0.2607, 0.6222, 0.4996], ["Y", "2a", 0.4295, 0.6658, 0.1276], ["Y", "2a", 0.4285, 0.6683, 0.8703], ["Y", "2a", 0.4352, 0.9472, 0.6495], ["Y", "2a", 0.4341, 0.9445, 0.3525], ["Si", "2a", 0.1272, 0.7206, 0.9982], ["Si", "2a", 0.1455, 0.9946, 0.5], ["Si", "2a", 0.2216, 0.6251, 0.2913], ["Si", "2a", 0.2308, 0.6176, 0.7047], ["Si", "2a", 0.2771, 0.3469, 0.21], ["Si", "2a", 0.2835, 0.3369, 0.7877], ["Si", "2a", 0.3595, 0.9626, 0.9991], ["Si", "2a", 0.3765, 0.2391, 0.4992]], "relaxed_in": "r²SCAN", "before_relaxation": {"source": "a calculated one from the Materials Project", "space_group": "P2_1", "cell": {"a": 7.742, "b": 7.484, "c": 14.712, "beta": 90.36}, "sites": [["La", "2a", 0.0719, 0, 0.1568], ["Y", "2a", 0.0661, 0.004, 0.849], ["Y", "2a", 0.0685, 0.2977, 0.3738], ["Y", "2a", 0.0726, 0.2944, 0.6254], ["Y", "2a", 0.2377, 0.3248, 1], ["Y", "2a", 0.2623, 0.6256, 0.4999], ["Y", "2a", 0.4303, 0.6562, 0.1276], ["Y", "2a", 0.4296, 0.6573, 0.8706], ["Y", "2a", 0.4343, 0.9486, 0.6492], ["Y", "2a", 0.4346, 0.9457, 0.3518], ["Si", "2a", 0.1276, 0.7085, 0.9985], ["Si", "2a", 0.1473, 0.9991, 0.4999], ["Si", "2a", 0.2219, 0.6251, 0.2916], ["Si", "2a", 0.2279, 0.6211, 0.706], ["Si", "2a", 0.2805, 0.337, 0.212], ["Si", "2a", 0.2841, 0.3283, 0.7866], ["Si", "2a", 0.3596, 0.9505, 0.9989], ["Si", "2a", 0.376, 0.2434, 0.4999]]}}, "values": {"formation_energy_eV_per_atom": -0.838, "energy_above_hull_meV_per_atom": 11, "cohesive_energy_eV_per_atom": 5.19, "band_gap_eV": 0.0, "states_at_fermi_level_per_eV_per_atom": 0.69, "unenhanced_sommerfeld_coefficient_mJ_per_K2_per_mol_of_atoms": 1.62, "density_g_per_cm3": 4.51, "volume_Å3_per_atom": 23.79, "magnetic_order": "ferromagnetic", "kind_of_order_is_decided_in_this_method": false, "net_moment_μB_per_formula_unit": 2.99, "dimensions_of_bonding": 3, "is_polar": true, "nearest_neighbours_Å": {"Si–Si": 2.45, "Y–Si": 2.85, "La–Si": 3.1}, "neighbours": {"La": "7 Si (6 at 3.10 to 3.25 and 1 at 3.68 Å) and 10 Y at 3.56 to 4.08 Å", "Y1": "7 Si (6 at 3.06 to 3.17 and 1 at 3.88 Å), 5 Y at 3.52 to 3.91 Å and 2 La at 3.86 and 3.95 Å", "Y2": "6 Si at 2.90 to 3.04 Å, 9 Y at 3.42 to 4.09 Å and 1 La at 3.84 Å", "Y3 and Y6": "6 Si at 2.85 to 3.04 Å, 8 Y at 3.42 to 4.02 Å and 1 La at 3.78 to 3.81 Å", "Y4": "6 Si at 2.96 to 3.25 Å, 6 Y at 3.43 to 3.54 Å and 2 La at 3.56 and 3.63 Å", "Y5": "6 Si at 2.94 to 3.29 Å and 8 Y at 3.42 to 3.55 Å", "Y7": "6 Si at 2.90 to 3.04 Å and 8 Y at 3.44 to 3.93 Å", "Y8 and Y9": "7 Si (6 at 3.03 to 3.15 and 1 at 3.76 to 3.87 Å) and 8 Y at 3.47 to 4.02 Å", "Si1": "1 Si at 2.56 Å, 6 Y at 2.97 to 3.14 Å and 2 La at 3.17 and 3.21 Å", "Si2 and Si8": "1 Si at 2.56 Å and 8 Y at 2.93 to 3.29 Å", "Si3": "1 Si at 2.45 Å, 7 Y at 2.89 to 3.15 Å and 1 La at 3.68 Å", "Si4, Si5 and Si6": "1 Si at 2.45 to 2.47 Å, 7 Y (6 at 2.85 to 3.14 and 1 at 3.76 to 3.88 Å) and 1 La at 3.10 to 3.23 Å", "Si7": "1 Si at 2.56 Å, 7 Y at 2.92 to 3.25 Å and 1 La at 3.25 Å"}, "lowest_mixture_of_other_formulas": [{"formula": "YSi", "space_group": "Cmcm", "share_of_atoms": 0.417, "formation_energy_eV_per_atom": -0.9, "structure_is_from": "the Materials Project"}, {"formula": "Y5Si3", "space_group": "P6_3/mcm", "share_of_atoms": 0.333, "formation_energy_eV_per_atom": -0.784, "structure_is_from": "the Materials Project"}, {"formula": "La2Y3Si4", "space_group": "P2_1/c", "share_of_atoms": 0.25, "formation_energy_eV_per_atom": -0.848, "structure_is_from": "Alexandria"}], "energy_above_that_mixture_meV_per_atom": 11}, "notes_on_the_results": {"notes": ["The magnetic order is undecided, since the lowest states are too close to rank with confidence. DFT often gives a metal weak moments that the real one lacks, so this one's may not be real."]}, "run_times": {"relaxation_and_ground_state": ["The learned potential PET-MAD, first guess at the structure, which DFT may not use (36 atoms): 15 s on 4 vCPUs (Intel Xeon).", "r²SCAN single point, 18 runs: from 14 s (36 atoms, 48 k-points, light settings) to 14 min (72 atoms, 32 k-points, spin-polarised, light settings) on 16 vCPUs, summing to 61 min.", "r²SCAN relaxation, 2 runs (spin-polarised): 4.6 min (72 atoms, 24 k-points, 4 steps) and 5.3 min (36 atoms, 48 k-points, 10 steps) on 16 vCPUs (AMD EPYC).", "r²SCAN single point with band energies (36 atoms, 120 k-points, bands at 114 k-points, spin-polarised): 4.7 min on 16 vCPUs (AMD EPYC).", "Together these used 20 vCPU-hours."]}}